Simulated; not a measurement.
{"formula": "As2O5", "space_group": "P2_12_12_1", "property": "point defect", "of": {"defect": "interstitial Li"}, "method": {"name": "HSE06 supercell at one k-point, with the atoms held where r²SCAN left them after a search in PBEsol, and corrected for its size", "program": "VASP 6.6.1, with our DFT code for the band gap and the permittivities, and pydefect 0.10.1 for the correction"}, "notes": ["Charges from +1 to −1 were calculated, in a supercell of 84 atoms whose images lie 9.7 Å apart. There, at one mean-value k-point, away from Γ, VASP relaxed eight defect structures with PBEsol, and then, with r²SCAN, the best at each charge that the defect held. A relaxation stops, often at its first step in the second functional, once it is predicted to gain under 4 meV more in the first or 8 meV in the second, and that gain is counted. One that runs out of steps may have up to 50 meV left. The size correction (after Kumagai and Oba) uses a static permittivity of 7.9 to 10.5 by axis.", "Only its likeliest places were calculated, so a lower one may have been missed. Only the nearest neighbours are listed, so longer bonds may be left out.", "The remaining notes are on the crystal's structure and ground state.", "The gap in r²SCAN is typically 20 to 30% too narrow, by our tests."], "caution": "Some of these results are doubtful; see the notes after them.", "structure": {"cell": {"a": 4.643, "b": 8.49, "c": 8.692}, "sites": [["As", "4a", 0.1156, 0.0326, 0.284], ["As", "4a", 0.1221, 0.6528, 0.902], ["O", "4a", 0.0492, 0.0049, 0.4748], ["O", "4a", 0.0965, 0.3161, 0.5408], ["O", "4a", 0.1392, 0.1088, 0.7538], ["O", "4a", 0.1755, 0.52, 0.3306], ["O", "4a", 0.2109, 0.2233, 0.2525]], "relaxed_in": "r²SCAN", "starting_structure": "a measured one from the Crystallography Open Database"}, "values": {"host_band_gap_eV": 3.77, "stable_charges": [1, 0], "further_charges_may_be_stable": true, "transition_levels": [{"charges": "+1/0", "above_valence_band_eV": 3.7, "below_conduction_band_eV": 0.07, "kind": "shallow donor"}]}, "ground_state": {"method": "r²SCAN", "program": "our DFT code", "energy_above_hull_meV_per_atom": 0, "magnetic_order": "none"}, "notes_on_the_results": {"notes": ["VASP then ran HSE06 on two of the defect's structures and on the perfect cell, with the atoms held. Those are the states that were stable in r²SCAN or might become so, and the hybrid hasn't tested any other charge. The valence-band top is the perfect cell's highest level, moved by r²SCAN's step from its k-point to the true top, and the gap of 3.8 eV is HSE06's by our DFT code.", "As the Fermi level rises through the gap, the defect's charge goes from +1 to 0. (+1/0) is shallow: no deeper state of its electron was found, and a hydrogen-like model with a calculated band mass of 0.41 free-electron masses binds it by roughly 0.071 eV. No negative state was found to be stable in the gap (but no starting structure put a second electron into the first one's distortion).", "Counting from the valence-band top, the study from r²SCAN's energies, in the same gap, has (+1/0) at 3.54 eV. That study's energy at a charge of 0 isn't plain r²SCAN's, whose self-interaction tends to spread a carrier. The trapped electron's energy is taken from its orbital, as calculated in the same structure without that carrier. Not all of that study's levels are settled.", "At a charge of +1, it has 4 O at 2.05 to 2.11 Å.", "A shallow level's depth isn't the hybrid's own, since the model takes its mass and permittivity from the study in r²SCAN. HSE06 often makes so wide a gap too narrow, by a few tenths of an eV or, in the widest, by over 2 eV, so levels may lie further from one edge or both than is given, and one just inside the true gap may be missed."], "on_the_method": {"known_error": "This sort of defect wasn't checked systematically, but donors' levels deeper than 0.1 eV were 0.3 eV from measured ones on average, and anion vacancies' 0.5 eV."}}, "run_times": {"this_property": ["Our DFT code, r²SCAN single point (28 atoms, 45 k-points): 20 s on 4 vCPUs (Intel Xeon).", "Our DFT code, HSE06 single point (28 atoms, 45 k-points): 86 s on 16 vCPUs (AMD EPYC).", "Our DFT code, r²SCAN single point with band energies (28 atoms, 72 k-points, bands at 4 k-points): 37 s on 4 vCPUs (Intel Xeon).", "Our DFT code, r²SCAN DFPT Γ-point phonons, permittivity and Born charges with their ground state (28 atoms, 54 k-points, further k-points of its own for the field's response): 2.8 min on 16 vCPUs (AMD EPYC).", "pydefect, finite-size charge corrections, 16 runs: 2 to 3 s each on 4 vCPUs (AMD EPYC), summing to 37 s.", "Its runs, timed or not, include those on the perfect crystal, and the semilocal search for the defect's structures."]}}